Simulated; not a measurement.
{"formula": "Rb2PbIn2O6", "space_group": "C2/m", "property": "refractive index and optical absorption", "method": {"name": "r²SCAN by independent particles, moved to HSE06's gap, without excitons, local fields, phonons or spin–orbit coupling", "program": "dft", "known_error": "In our tests on 54 crystals with direct gaps over 1.2 eV, it missed the refractive index measured below the gap by 3% on average, while Abbe numbers were about a quarter too high, and absorption near the edge was often only half the measured."}, "notes": ["If p, d or f levels of Pb form a band edge, spin–orbit coupling mixes them, which can brighten a weak or forbidden transition, though not one that parity forbids.", "The onsets share the error of HSE06's gap. In our tests on 31 oxides and halides of Zn, Cd, Ga, In, Ge, Sn or Sb, HSE06's gap was nearly always narrower than the measured one, by 0.55 eV on average.", "The remaining notes are on the crystal's structure and ground state.", "The gap of an oxide of Zn, Cd, In or tetravalent Sn in r²SCAN is often half the real one."], "values": {"refractive_index_at_long_wavelengths": 1.9, "electronic_permittivity": 3.59, "refractive_index_at_589_nm": 1.95, "refractive_index_at_589_nm_by_polarisation": {"perpendicular to the ab plane": 1.88, "along a": 1.99, "along b": 1.99}, "birefringence_at_long_wavelengths": 0.106, "birefringence_at_589_nm": 0.116, "abbe_number": 20, "onset_of_direct_absorption_at_1_per_μm_eV": 3.51, "onset_above_band_gap_eV": 0.44, "onset_of_direct_absorption_at_10_per_μm_eV": 4.01, "direct_absorption_at_589_nm_per_μm": 0, "efficiency_of_an_ideal_solar_cell_0.5_μm_thick_by_direct_absorption_percent": 1.3}, "structure": {"cell": {"a": 5.737, "b": 9.922, "c": 6.868, "beta": 106.54}, "sites": [["Rb", "4g", 0, 0.1682, 0], ["Pb", "2c", 0, 0, 0.5], ["In", "4h", 0, 0.3345, 0.5], ["O", "4i", 0.2734, 0, 0.3314], ["O", "8j", 0.2226, 0.168, 0.6691]], "relaxed_in": "r²SCAN", "starting_structure": "a guess, made by putting other elements into another crystal's structure, and relaxing or resizing it with learned potentials"}, "ground_state": {"method": "r²SCAN", "program": "dft", "energy_above_hull_meV_per_atom": 0, "magnetic_order": "none"}, "notes_on_the_results": {"notes": ["Every transition is moved up by 0.89 eV, which makes the least direct gap 3.15 eV, as in HSE06. The band gap in HSE06 is 3.07 eV, and without phonons nothing is absorbed between the two.", "The transition across r²SCAN's least direct gap, at Γ, is forbidden or nearly so: its Kane energy 2|p|²/m is under 0.01 eV. The first transition at that point whose mean Kane energy is 1 eV or more lies 0.36 eV higher.", "Direct absorption that is under 1 per μm, but can still matter in a thick piece, begins at the least direct gap of 3.15 eV.", "The polarisations' onsets lie close together: their spread, from where one reaches 1 per μm to where all do, is 0.01 eV.", "Up to 10 eV, the mean ε₂, smoothed by 0.1 eV, has peaks of 2.7 at 4.9 eV, 1.7 at 5.7 eV, 3.4 at 6.8 eV and 3.5 at 8.8 eV.", "Sunlight (AM1.5G) offers 1.5 mA/cm² above the band gap of 3.07 eV, of which a film 500 nm thick on a mirror, with no reflection at its front, absorbs 0.5 by direct transitions. With only the radiative loss of a perfect absorber with that gap, a film's efficiency would be 1.3%."]}, "run_times": {"this_property": ["HSE06 single point with band energies (11 atoms, 48 k-points, bands at 4 k-points): 14 s on 16 vCPUs (AMD EPYC).", "r²SCAN single point with independent-particle optics (11 atoms, 100 k-points, 86 bands, k·p interpolation between the k-points): 53 s on 4 vCPUs (AMD EPYC).", "r²SCAN single point with independent-particle optics (11 atoms, 100 k-points, 1 k-point for the optics, 18 empty bands): 17 s on 4 vCPUs (AMD EPYC).", "Together these used 8.4 vCPU-minutes."]}}